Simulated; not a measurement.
{"formula": "Nb3O7Cl", "space_group": "Pnma", "property": "Bader charges", "method": {"name": "r²SCAN, with Bader's analysis of the density", "program": "our DFT code", "known_error": "In our tests on over 100 crystals, our DFT code's and VASP's mean charges of an element differed by 0.01 e in the median, and by about 0.3 e at most, in perchlorates, where our DFT code's match a calculation with all the electrons."}, "notes": ["Sites are numbered by element in the order of the structure's list, and are given only where an element's atoms differ by 0.05 e or more.", "A Bader charge is not an oxidation state: in a salt it's usually smaller, and in an alloy it also counts how the atoms share the space.", "Our own script averages the atoms' charges, and gives any maximum of the density on a bond between two like atoms of a non-metal or metalloid to those atoms.", "The remaining notes are on the crystal's structure and ground state.", "The gap in r²SCAN is typically 20 to 30% too narrow, by our tests."], "structure": {"cell": {"a": 15.595, "b": 10.953, "c": 3.847}, "sites": [["Nb", "4c", 0.0307, 0.25, 0.0474], ["Nb", "8d", 0.164, 0.5361, 0.0011], ["O", "4c", 0.0242, 0.25, 0.5137], ["O", "8d", 0.0668, 0.6253, 0.9943], ["O", "8d", 0.1139, 0.1163, 0.0056], ["O", "8d", 0.2001, 0.5298, 0.5021], ["Cl", "4c", 0.2587, 0.25, 0.5066]], "relaxed_in": "r²SCAN", "starting_structure": "a measured one from the Crystallography Open Database"}, "values": {"mean_charges_e": {"Nb": 2.87, "O": -1.14, "Cl": -0.67}, "charges_of_unlike_sites_e": {"Nb1": 2.95, "Nb2": 2.83, "O1": -1.09, "O2": -1.09, "O3": -1.1, "O4": -1.24}, "mean_basin_volumes_Å3": {"Nb": 9.6, "O": 15.2, "Cl": 27.0}}, "ground_state": {"method": "r²SCAN", "program": "our DFT code", "energy_above_hull_meV_per_atom": 0, "magnetic_order": "none"}, "run_times": {"this_property": ["Our DFT code, r²SCAN single point with Bader charges (44 atoms, 60 k-points): 20 s on 16 vCPUs (AMD EPYC)."]}}